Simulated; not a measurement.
{"material": "amorphous SiO₂/largely crystalline HfO₂ with an oxide layer of 75% Zr and 25% Dy", "family": "dipole layers between amorphous silica and largely crystalline hafnia", "design": {"dopant": "Dy", "codopant": "Zr", "share": 75}, "added_cations_1e14_per_cm2": {"Dy": 1.81, "Zr": 5.44}, "method": "Learned potentials made this structure. NEP89 quenched the two films, and PET-MAD relaxed them, and then, with every mass set to 25 u, melted the middle of the stack at 5000 K, held it at 3200 K for 4.5 ps, cooled it to 1400 K in 9 ps and then to 100 K, and relaxed it. r²SCAN in our DFT code at 500 eV (PAW, Γ point, dipole correction) then relaxed it for up to 12 steps, towards 0.12 eV/Å. Atoms tagged 0 stayed where the potentials put them, and those tagged 2 moved as one body. The undoped stacks' and crystalline oxides' values were calculated beforehand in our DFT code, with the same PAW files. A threshold shift is the vacuum step of a blank, which is the same stack with a layer of HfO₂, less this stack's. The learned potential is poor for open 4f shells, so it melted Y in place of Dy, and only the DFT relaxation tells the two apart. There Dy is trivalent, with its 4f electrons held in the core, so their levels are left out of the gap.", "check_against_measurements": "This method missed its check: for six elements, differences between mean shifts were 0.32 V off, where 0.25 was allowed and predicting no change gives 0.44. That supports a large change's direction, and not its size. The other quantities are unchecked. Measured with Dy alone, in other stacks: about −0.25 V from a 1 nm cap, of which an unknown share reached the interface (Van Elshocht et al., Journal of Vacuum Science and Technology B 27, 209, 2009). No measured shift was compared for Zr.", "limits": "There is no silicon channel, gate metal or fixed charge, and the layer was put at the interface by hand. The potentials have no explicit long-range electrostatics. PET-MAD's energies favour large dipoles more than r²SCAN's do, so it probably exaggerates differences between layers. The slab's free faces can set its gap. The melt's height is fixed by an assumed volume for each oxide, which the added thickness mostly repeats.", "note": "This is one small glass. Its step scatters from glass to glass by 0.6 to 1.2 V, depending on the layer, so only the mean of many is a prediction. A state's shares are as our DFT code divides it among the atoms, and another division would give other shares.", "caution": "Some of these results are doubtful; see the notes after them.", "zero_of_the_shifts": "The blank only adds HfO₂ to HfO₂, which should shift nothing, yet its vacuum step lies 0.26 ± 0.05 V from that of the stack with no layer, for an unknown cause. So the zero of these shifts is unsure by about that much, and those from the blank were mostly more negative than the measured ones. This layer's mean shift is negative from the blank and positive from the stack with no layer, so the calculation doesn't show which way it moves a threshold.", "threshold_shift_of_all_cells_V": {"mean": -0.199, "standard_error": 0.063, "cells": 128, "mean_from_the_stack_with_no_layer": 0.065}, "r2SCAN": {"vacuum_step_hafnia_less_silica_eV": -2.007, "slab_gap_eV": 4.272, "highest_filled_state_shares": {"Si": 0.01, "O": 0.95, "Hf": 0.01, "Zr": 0.01, "Dy": 0.02}, "lowest_empty_state_shares": {"Si": 0.0, "O": 0.39, "Hf": 0.59, "Zr": 0.02, "Dy": 0.0}, "threshold_shift_V": 0.032, "largest_force_left_eV_per_angstrom": 0.596, "dopants": {"Dy": {"effective_coordination_number": 4.99, "oxygen_bond_angstrom": 2.203, "share_of_its_oxygens_on_Si": 0.5, "share_of_its_oxygens_on_Hf": 0.5}, "Zr": {"effective_coordination_number": 5.0, "oxygen_bond_angstrom": 2.071, "share_of_its_oxygens_on_Si": 0.44, "share_of_its_oxygens_on_Hf": 0.56}}, "Si_O_Si_bridges": 39, "oxygens_on_one_Si": 18, "O_O_bonds": 0}, "structure_from_the_learned_potentials": {"cell_angstrom": [10.5, 10.5, 29.0], "elements": "Si Si O O O Si O Si Si O O Si O O Si O O O O O O Si O O Si Si Si Si O O O Si O O O O Si O Si O O O O O Si O O O Si O O Si O Si O O Si O O O Si O Si O O O O O Si O Si O O O O Hf O Hf O Hf O O Hf O Hf Hf O O Hf O O O Hf O Hf O Hf O O O Hf O Hf O Hf Hf O Hf O O O O O O O O O O O O Hf O O O O Hf Hf O O Hf O O O Hf Hf Hf O Hf O O Hf O O O Zr O O Dy Zr O O O O Zr Zr O O O O Dy Zr O O Zr O O O", "tags": "01101100010001111011011010111101100111011111110010010011101000001100010021211111222212222112121221111122111221211121212122121212122221222111221111111111111111111111111", "positions_angstrom": [[5.265, 9.789, 6.114], [7.446, 5.862, 9.163], [7.771, 7.153, 15.498], [4.364, 3.748, 6.518], [9.825, 3.06, 10.925], [0.824, 5.872, 12.295], [2.082, 4.79, 7.169], [4.171, 7.804, 8.127], [0.012, 1.104, 6.84], [5.339, 9.577, 10.606], [4.382, 6.175, 7.846], [0.307, 8.926, 5.849], [2.952, 1.602, 7.323], [2.527, 8.381, 14.117], [2.047, 8.54, 12.594], [8.727, 3.441, 13.54], [8.933, 9.468, 14.088], [5.263, 8.869, 7.491], [0.944, 4.604, 13.304], [10.264, 1.32, 13.559], [6.665, 4.502, 8.639], [5.271, 7.921, 10.594], [1.793, 2.919, 9.07], [0.81, 10.486, 5.952], [1.635, 8.595, 15.444], [8.231, 9.89, 6.086], [0.576, 5.817, 16.455], [5.85, 7.62, 13.405], [4.256, 3.216, 13.421], [2.989, 9.531, 11.786], [0.596, 0.721, 8.338], [5.401, 10.086, 15.252], [7.15, 4.638, 15.283], [3.448, 6.298, 5.478], [4.139, 8.991, 5.187], [9.224, 8.208, 9.749], [3.954, 10.466, 10.883], [7.384, 2.296, 10.155], [2.056, 1.378, 8.656], [1.962, 7.022, 12.078], [8.499, 5.315, 10.307], [0.79, 9.952, 15.122], [2.035, 5.246, 16.85], [5.688, 9.022, 16.493], [9.93, 4.479, 10.184], [4.438, 1.251, 11.688], [1.498, 8.148, 5.058], [10.365, 4.466, 8.645], [10.349, 10.231, 13.849], [6.758, 9.815, 5.427], [2.825, 8.132, 7.268], [6.19, 3.196, 9.555], [8.307, 6.558, 7.938], [2.994, 7.885, 5.661], [3.93, 7.798, 9.696], [2.977, 0.468, 9.66], [5.129, 2.613, 12.24], [8.932, 0.849, 6.477], [0.512, 9.291, 12.583], [9.318, 9.075, 5.16], [3.603, 5.219, 6.738], [0.397, 2.699, 6.73], [4.455, 2.186, 7.125], [5.073, 0.924, 6.288], [5.343, 3.586, 10.919], [5.393, 6.604, 14.574], [5.297, 2.321, 8.524], [10.45, 8.149, 7.267], [1.056, 3.74, 7.839], [6.472, 7.043, 9.869], [9.045, 8.014, 8.097], [8.076, 9.159, 7.519], [2.151, 5.806, 23.882], [4.749, 5.249, 17.851], [9.147, 5.806, 23.879], [9.488, 8.894, 18.79], [7.389, 7.456, 12.75], [4.127, 5.964, 19.711], [4.014, 10.256, 18.423], [7.372, 0.791, 19.784], [9.14, 2.997, 23.938], [2.146, 0.556, 23.888], [0.398, 1.848, 23.516], [0.402, 0.594, 21.933], [0.096, 3.19, 14.578], [9.153, 9.685, 22.419], [9.152, 0.557, 23.89], [0.397, 3.32, 22.13], [3.899, 7.096, 23.515], [7.327, 2.061, 18.091], [9.972, 6.774, 12.63], [5.648, 8.246, 23.942], [7.311, 6.012, 19.697], [5.644, 0.556, 23.875], [2.262, 9.113, 18.55], [7.406, 0.589, 21.932], [2.15, 4.434, 22.411], [9.103, 4.687, 20.182], [2.13, 5.051, 19.784], [3.714, 2.572, 17.991], [3.814, 1.07, 19.893], [5.73, 9.95, 20.316], [9.144, 4.431, 22.413], [7.385, 5.842, 21.932], [0.158, 6.012, 19.804], [5.574, 8.751, 18.661], [2.163, 2.227, 20.0], [5.642, 4.436, 22.415], [2.151, 2.998, 23.939], [0.799, 7.77, 19.081], [2.149, 8.248, 23.941], [0.502, 10.328, 18.449], [9.176, 10.098, 20.362], [5.607, 1.986, 19.89], [7.403, 8.566, 22.13], [7.351, 4.677, 18.063], [5.644, 5.804, 23.893], [9.044, 2.037, 19.876], [3.887, 0.587, 21.927], [0.356, 2.688, 18.348], [5.649, 9.677, 22.412], [5.641, 2.996, 23.939], [2.206, 10.118, 20.36], [3.9, 8.562, 22.122], [7.5, 9.757, 18.407], [3.894, 1.847, 23.508], [2.036, 3.62, 18.043], [3.896, 3.31, 22.114], [5.662, 4.619, 20.213], [7.398, 7.095, 23.517], [0.402, 8.566, 22.12], [0.403, 5.843, 21.928], [7.391, 3.316, 22.12], [0.414, 1.175, 19.904], [0.402, 7.1, 23.51], [2.15, 9.684, 22.413], [3.903, 5.839, 21.931], [6.229, 6.045, 16.33], [8.945, 7.235, 19.855], [5.621, 2.933, 16.214], [7.394, 1.85, 23.511], [9.154, 8.246, 23.942], [5.723, 7.213, 20.165], [10.268, 5.444, 17.886], [7.896, 9.101, 15.867], [9.477, 8.862, 16.86], [6.61, 2.198, 12.921], [8.52, 5.744, 13.953], [8.452, 1.94, 11.8], [4.945, 7.391, 12.077], [5.764, 9.15, 13.946], [8.642, 10.44, 11.6], [0.726, 7.27, 15.756], [8.965, 8.512, 11.719], [5.661, 3.314, 18.255], [10.094, 5.029, 15.431], [2.574, 8.878, 16.66], [6.812, 0.494, 15.377], [9.065, 2.638, 16.087], [3.683, 2.458, 15.318], [7.3, 2.612, 15.031], [6.816, 7.183, 17.969], [1.596, 2.849, 15.9], [8.932, 3.294, 18.162], [4.079, 0.417, 15.14], [3.685, 7.7, 18.871], [0.637, 5.326, 10.808]]}, "structure_after_r2SCAN": {"cell_angstrom": [10.5, 10.5, 29.0], "elements": "Si Si O O O Si O Si Si O O Si O O Si O O O O O O Si O O Si Si Si Si O O O Si O O O O Si O Si O O O O O Si O O O Si O O Si O Si O O Si O O O Si O Si O O O O O Si O Si O O O O Hf O Hf O Hf O O Hf O Hf Hf O O Hf O O O Hf O Hf O Hf O O O Hf O Hf O Hf Hf O Hf O O O O O O O O O O O O Hf O O O O Hf Hf O O Hf O O O Hf Hf Hf O Hf O O Hf O O O Zr O O Dy Zr O O O O Zr Zr O O O O Dy Zr O O Zr O O O", "tags": "01101100010001111011011010111101100111011111110010010011101000001100010021211111222212222112121221111122111221211121212122121212122221222111221111111111111111111111111", "positions_angstrom": [[5.265, 9.789, 6.114], [7.419, 5.881, 9.144], [8.208, 7.649, 15.486], [4.364, 3.748, 6.518], [9.933, 3.308, 11.01], [0.932, 6.235, 12.136], [2.082, 4.79, 7.169], [4.171, 7.804, 8.127], [0.012, 1.104, 6.84], [5.45, 9.696, 10.429], [4.382, 6.175, 7.846], [0.307, 8.926, 5.849], [2.952, 1.602, 7.323], [2.597, 8.521, 14.035], [2.221, 8.794, 12.499], [8.778, 3.879, 13.518], [9.241, 9.826, 13.892], [5.263, 8.869, 7.491], [1.08, 4.998, 13.154], [10.403, 1.711, 13.368], [6.665, 4.502, 8.639], [5.347, 8.048, 10.518], [1.787, 2.919, 9.067], [0.81, 10.486, 5.952], [1.821, 9.038, 15.342], [8.231, 9.89, 6.086], [0.762, 6.352, 16.374], [6.089, 8.006, 13.301], [4.21, 3.412, 13.284], [3.287, 9.75, 11.855], [0.596, 0.721, 8.338], [5.663, 10.508, 15.101], [7.471, 5.107, 15.522], [3.448, 6.298, 5.478], [4.139, 8.991, 5.187], [9.266, 8.292, 9.714], [4.132, 10.636, 10.811], [7.431, 2.404, 10.149], [2.056, 1.378, 8.656], [2.094, 7.336, 11.849], [8.48, 5.399, 10.301], [1.11, 10.417, 14.856], [2.23, 5.763, 16.709], [6.011, 9.498, 16.373], [9.953, 4.668, 10.165], [4.7, 1.404, 11.58], [1.498, 8.148, 5.058], [10.365, 4.466, 8.645], [10.626, 10.634, 13.605], [6.758, 9.815, 5.427], [2.825, 8.132, 7.268], [6.191, 3.226, 9.533], [8.307, 6.558, 7.938], [2.994, 7.885, 5.661], [3.961, 7.857, 9.703], [3.024, 0.537, 9.672], [5.201, 2.822, 12.196], [8.932, 0.849, 6.477], [0.755, 9.652, 12.374], [9.318, 9.075, 5.16], [3.603, 5.219, 6.738], [0.397, 2.699, 6.73], [4.455, 2.186, 7.125], [5.073, 0.924, 6.288], [5.37, 3.751, 10.851], [5.825, 7.018, 14.539], [5.297, 2.321, 8.524], [10.45, 8.149, 7.267], [1.056, 3.74, 7.839], [6.475, 7.091, 9.806], [9.045, 8.014, 8.097], [8.076, 9.159, 7.519], [2.489, 6.79, 23.792], [5.052, 6.008, 17.79], [9.484, 6.79, 23.789], [9.813, 9.8, 18.664], [7.606, 7.834, 12.649], [4.504, 6.842, 19.668], [4.346, 11.067, 18.223], [7.679, 1.695, 19.664], [9.478, 3.98, 23.848], [2.483, 1.539, 23.798], [0.736, 2.831, 23.426], [0.74, 1.578, 21.842], [0.302, 3.584, 14.415], [9.491, 10.668, 22.329], [9.489, 1.541, 23.8], [0.735, 4.304, 22.04], [4.237, 8.079, 23.424], [7.599, 2.811, 17.839], [10.146, 7.156, 12.61], [5.986, 9.229, 23.851], [7.688, 6.827, 19.653], [5.982, 1.539, 23.785], [2.599, 9.939, 18.376], [7.744, 1.572, 21.842], [2.487, 5.417, 22.321], [9.435, 5.657, 20.222], [2.482, 5.914, 19.757], [4.001, 3.305, 17.962], [4.158, 1.868, 19.756], [5.942, 10.896, 20.215], [9.482, 5.415, 22.322], [7.722, 6.826, 21.842], [0.442, 6.916, 19.715], [5.921, 9.564, 18.591], [2.483, 3.076, 19.961], [5.98, 5.419, 22.325], [2.489, 3.981, 23.849], [1.101, 8.631, 18.914], [2.487, 9.232, 23.85], [0.865, 11.196, 18.321], [9.562, 11.037, 20.244], [5.94, 2.885, 19.746], [7.741, 9.55, 22.039], [7.693, 5.417, 18.081], [5.982, 6.787, 23.803], [9.336, 2.943, 19.592], [4.224, 1.57, 21.837], [0.721, 3.528, 18.199], [5.987, 10.661, 22.321], [5.979, 3.98, 23.849], [2.573, 10.96, 20.232], [4.238, 9.546, 22.032], [7.772, 10.569, 18.455], [4.232, 2.83, 23.418], [2.424, 4.47, 18.234], [4.234, 4.294, 22.024], [6.009, 5.532, 20.173], [7.736, 8.079, 23.426], [0.74, 9.55, 22.029], [0.741, 6.827, 21.837], [7.729, 4.3, 22.03], [0.708, 2.048, 19.766], [0.739, 8.083, 23.42], [2.488, 10.667, 22.323], [4.241, 6.823, 21.84], [6.62, 6.73, 16.377], [9.282, 8.149, 19.738], [5.745, 3.42, 16.083], [7.732, 2.833, 23.42], [9.492, 9.229, 23.852], [6.078, 8.107, 20.084], [10.498, 6.165, 17.852], [8.23, 9.63, 15.631], [9.696, 9.876, 16.726], [6.685, 2.572, 12.928], [8.667, 6.124, 13.922], [8.518, 2.204, 11.796], [5.125, 7.635, 12.062], [6.005, 9.549, 13.805], [8.818, 10.741, 11.487], [0.796, 7.853, 15.79], [9.158, 8.829, 11.617], [5.968, 4.06, 18.062], [10.314, 5.453, 15.41], [2.789, 9.393, 16.524], [7.07, 0.935, 15.204], [9.341, 3.028, 15.954], [3.819, 2.823, 15.268], [7.464, 3.086, 15.009], [7.2, 7.945, 17.941], [1.754, 3.236, 15.596], [9.278, 4.025, 17.747], [4.325, 0.796, 14.996], [4.002, 8.545, 18.82], [0.588, 5.676, 10.68]]}, "notes_on_the_results": {"known_limit": "Where our DFT code holds a lanthanide's 4f shell in the core, it uses pslibrary's PAW files with an added f projector. That projector was set by agreement with VASP, so a repeat in VASP isn't wholly independent. "}, "run_times": ["melt and quench of 2 cells with the learned potential PET-MAD, 64 runs (167 atoms): 2,020 to 5,222 s each on 4 vCPUs (AMD EPYC, Intel Xeon).", "r²SCAN relaxation in our DFT code, 128 runs (167 atoms): 122 to 805 s each on 16 vCPUs (AMD EPYC, Intel Xeon).", "HSE06 single point in our DFT code, 4 runs (167 atoms): 458 to 646 s each on 16 vCPUs (AMD EPYC)."]}